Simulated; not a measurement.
{"formula": "KIn2Br3", "space_group": "I4/mmm", "property": "orbital make-up of the electronic states", "method": {"name": "r²SCAN+rVV10, with Löwdin's projections of the states", "program": "our DFT code", "known_error": "In our tests on 61 crystals, our DFT code and VASP agreed within 0.05 eV on a centre and 1 point on a share nine times in ten, but another choice of orbitals often changes a share by 10 to 60% of itself, and typically moves a centre by 0.1 eV, or by 0.3 for an early metal's d and 0.7 for a metal's p."}, "notes": ["Our DFT code projects the states on free atoms' orbitals, made orthogonal by Löwdin's method, and our own script averages over energy, so counts and shares are approximate.", "A shell's centre is the mean energy of the middle 80% of its filled states, over all its element's atoms, and its marks are the means around their 10% and 90% points. Its count includes its share of the bonds, so a formally empty shell has one too.", "Energies are from the valence-band top, and states are counted down to −17 eV. A shell may have gaps between its marks, so its centre is a mean and needn't be a level. Weight in a distant band can pull a mark far out, and the centre too.", "The shares of the highest filled and the lowest empty state are means over any states that are degenerate with them. Those within 0.3 eV can differ, since a flatter band nearby can outweigh that state.", "The rest of the states lies in shells that aren't named, such as most elements' outer s, or in no orbital, as between the atoms. Most metals' empty p shells aren't projected on, so their neighbours' counts and shares take in part of that weight.", "These states are calculated without spin–orbit coupling, which would split Br 4p and In 5p.", "The remaining notes are on the crystal's structure and ground state.", "The gap of a halide in r²SCAN+rVV10 is typically 25 to 35% too narrow, by our tests."], "structure": {"cell": {"a": 4.624, "c": 19.697}, "sites": [["K", "2a", 0, 0, 0], ["In", "4e", 0, 0, 0.3338], ["Br", "2b", 0, 0, 0.5], ["Br", "4e", 0, 0, 0.1636]], "relaxed_in": "r²SCAN+rVV10", "starting_structure": "a calculated one from the Alexandria database"}, "values": {"filled_shells": {"K 3p": {"electrons_per_atom": 6.0, "centre_eV": -13.68, "lower_mark_eV": -13.8, "upper_mark_eV": -13.6}, "In 5s": {"electrons_per_atom": 1.9, "centre_eV": -3.03, "lower_mark_eV": -5.1, "upper_mark_eV": -0.6}, "In 5p": {"electrons_per_atom": 0.9, "centre_eV": null, "lower_mark_eV": null, "upper_mark_eV": -1.8}, "Br 4p": {"electrons_per_atom": 5.5, "centre_eV": -3.0, "lower_mark_eV": -4.3, "upper_mark_eV": -1.8}}, "shares_within_0.3_eV_of_the_valence_band_top_percent": {"In 5s": 48, "Br 4p": 45, "In 5p": 5, "the rest": 2}, "shares_within_0.3_eV_of_the_conduction_band_bottom_percent": {"In 5p": 82, "Br 4p": 4, "In 5s": 1, "the rest": 13}, "shares_of_the_highest_filled_state_percent": {"In 5s": 49, "Br 4p": 48, "In 5p": 2, "the rest": 1}, "shares_of_the_lowest_empty_state_percent": {"In 5p": 85, "Br 4p": 1, "the rest": 14}}, "ground_state": {"method": "r²SCAN+rVV10", "program": "our DFT code", "energy_above_hull_meV_per_atom": 50, "magnetic_order": "none"}, "notes_on_the_results": {"notes": ["Part of In 5p lies far down, among the s bands, which pull its lower mark down to −15.2 eV, and can pull its centre too, which comes out at −4.76 eV, so neither is given as a value.", "The highest energy at which K 3p holds most of the states is −13.49 eV, and the next band begins 8.05 eV above that."]}, "run_times": {"this_property": ["Our DFT code, r²SCAN+rVV10 single point with density of states (6 atoms, 6×6×6 k-mesh, 12×12×12 k-mesh for the density of states): 14 s on 16 vCPUs (Intel Xeon)."]}}